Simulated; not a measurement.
{"formula": "CeAl3", "space_group": "P6_3/mmc", "property": "magnetic ordering temperature, exchange couplings and magnons", "method": {"name": "r²SCAN linear response, with a classical Monte Carlo", "program": "The DFT code and UppASD 6.0.2"}, "notes": ["The spins are turned slightly, with all the electrons free to relax, and the energy is mapped on E = −Σ J e·e over pairs of unit vectors, so a positive J favours parallel spins.", "The response is on a k-mesh of 360 points, with 172 empty bands and a smearing of 0.1 eV.", "The Curie–Weiss temperature is much rougher than an ordering temperature, and can have the wrong sign where couplings compete.", "The remaining notes are on the crystal's structure and ground state.", "r²SCAN leaves the 4f electron of trivalent Ce at the Fermi level, which can make an insulator a metal. A partly filled 4f shell has several states in r²SCAN, and a calculation can end in one that is up to 0.1 eV per atom above the lowest.", "r²SCAN can give a metal moments that are too large, or that the real one lacks, and can choose the wrong order."], "caution": "Some of these results are doubtful; see the notes after them.", "structure": {"cell": {"a": 6.541, "c": 4.581}, "sites": [["Ce", "2c", "1/3", "2/3", 0.25], ["Al", "6h", 0.8598, 0.7196, 0.25]], "relaxed_in": "r²SCAN", "starting_structure": "a calculated one from the Materials Project"}, "values": {"neel_temperature_K": null}, "ground_state": {"method": "r²SCAN", "program": "dft", "energy_above_hull_meV_per_atom": 0, "magnetic_order": "antiferromagnetic", "kind_of_order_is_decided_in_this_method": false}, "notes_on_the_results": {"notes": ["Because of the f moments of Ce, none of the figures below is given as a value.", "In this calculation it is a metal. Its spins are Ce 0.95 μB, with what they induce around them. Spin–orbit coupling is left out, and the functional describes the f moments of Ce badly, so what follows may be far from the truth.", "The chief couplings in meV, each with the first atom's number of such neighbours and how their spins lie: Ce–Ce −1.40 (4 at 4.42 Å, opposed), −0.11 (2 at 4.42 Å, opposed), −0.90 (2 at 4.58 Å, parallel), +0.25 (4 at 6.54 Å, parallel), −0.20 (2 at 6.54 Å, parallel), +0.41 (2 at 7.84 Å, opposed), −0.04 (4 at 7.84 Å, opposed), +0.14 (4 at 7.98 Å, parallel), −0.09 (8 at 7.98 Å, parallel), +0.18 (2 at 10.21 Å, opposed), +0.05 (4 at 10.21 Å, opposed). They are chosen by strength, number and nearness, and the strongest left out is Ce–Ce −0.19 (4 at 11.26 Å, parallel), −0.01 (8 at 11.26 Å, parallel).", "All of one atom's couplings add up to: Ce +3.63 meV. In such a sum each counts as positive where it favours this order. The model fades them out between 7 and 14 Å, and each sum is of the faded ones, though the chief couplings are given whole. Pairs that the crystal's symmetry relates have different couplings in this order, which no Heisenberg model on a rigid lattice would give. One cause may be that the order strains the cell, so that the pairs' lengths differ from those listed by up to 0.04 Å. The couplings are therefore averaged, and then add up to: Ce +3.63 meV. In the model, parallel spins lie 5.0 meV per spin above this order, with the structure held.", "Cooled in UppASD, the model ends in a spiral or canted state, 1.1 meV per spin below this order. That gain is 37.1% of the cooled state's energy. In that state the Ce–Ce pairs at 4.42 Å that are opposed in this order have a mean cosine of −0.62, and the Ce–Ce pairs at 4.58 Å that are parallel in this order have a mean cosine of −0.22. That is for the averaged couplings. With those that were calculated, a small turn lowers this order's energy markedly, so a canted state or another order may lie lower.", "In a classical Monte Carlo (UppASD) the cooled state orders at 16 K, against 22 K in mean field. That state isn't the collinear order that was calculated. Couplings from small turns may not hold so far from the calculated order, so they suggest only that turning some spins would lower it. Moments this small change their size as they turn, which the model leaves out, so the temperatures may be wrong by a factor of two or more. The Curie–Weiss temperature is −25 K.", "The remaining notes are on the crystal's structure and ground state.", "Learned potentials relaxed some other structures of this formula and put them higher, and DFT didn't calculate them, so one may still be lower.", "The magnetic order is undecided, since the lowest states are too close to rank with confidence.", "A distortion to a lower symmetry strains the crystal by up to 0.4% and shifts atoms by up to 0.02 Å, which is averaged out in the structure that is given."]}, "run_times": {"this_property": ["r²SCAN single point (16 atoms, 40 k-points, spin-polarised, light settings): 2.0 min on 4 vCPUs (AMD EPYC).", "r²SCAN single point with exchange couplings (16 atoms, 360 k-points, spin-polarised): 25 min on 16 vCPUs (AMD EPYC).", "UppASD, classical Heisenberg Monte Carlo temperature scan with the model's ground state (4 spins and 288 couplings per cell, supercells of some thousands of spins): 26 s on 16 vCPUs (AMD EPYC).", "Together these used 6.8 vCPU-hours."]}}